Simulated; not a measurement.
{"formula": "BaMg6Al2", "space_group": "P4/mmm", "property": "Bader charges", "method": {"name": "r²SCAN, with Bader's analysis of the density", "program": "our DFT code", "known_error": "In our tests on over 100 crystals, our DFT code's and VASP's mean charges of an element differed by 0.01 e in the median, and by about 0.3 e at most, in perchlorates, where our DFT code's match a calculation with all the electrons."}, "notes": ["Sites are numbered by element in the order of the structure's list, and are given only where an element's atoms differ by 0.05 e or more.", "A Bader charge is not an oxidation state: in a salt it's usually smaller, and in an alloy it also counts how the atoms share the space.", "Our own script averages the atoms' charges, and gives any maximum of the density on a bond between two like atoms of a non-metal or metalloid to those atoms.", "Electrons between the atoms, as in an electride, count as an atom's unless the density has a maximum there."], "structure": {"cell": {"a": 4.817, "c": 9.764}, "sites": [["Ba", "1a", 0, 0, 0], ["Mg", "1b", 0, 0, 0.5], ["Mg", "1d", 0.5, 0.5, 0.5], ["Mg", "4i", 0, 0.5, 0.2953], ["Al", "2h", 0.5, 0.5, 0.1377]], "relaxed_in": "r²SCAN", "starting_structure": "a calculated one from the Alexandria database"}, "values": {"mean_charges_e": {"Ba": 1.14, "Mg": 0.56, "Al": -2.25}, "charges_of_unlike_sites_e": {"Mg1": -0.91, "Mg2": 0.23, "Mg3": 1.01}, "mean_basin_volumes_Å3": {"Ba": 29.5, "Mg": 17.7, "Al": 45.5}}, "ground_state": {"method": "r²SCAN", "program": "our DFT code", "energy_above_hull_meV_per_atom": 18, "magnetic_order": "none"}, "run_times": {"this_property": ["Our DFT code, r²SCAN single point with Bader charges (9 atoms, 384 k-points): 17 s on 4 vCPUs (AMD EPYC)."]}}